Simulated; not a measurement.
{"material": "amorphous Al₀.₉B₀.₁O₀.₆N₀.₆ on GaN", "family": "amorphous insulators on GaN and silicon carbide", "design": {"channel": "GaN", "host": "Al", "guest": "B", "share": 0.1, "nitrogen": 0.5}, "what": "one periodic stack of amorphous Al₀.₉B₀.₁O₀.₆N₀.₆ and GaN(0001), with two interfaces", "formula": "Al58Ga120B6H18N162O42", "method": "Quenched from the melt with the learned potential PET-MAD, and partly relaxed in r²SCAN with the channel's inner planes held. The barriers use this stack's line-up, HSE06 edges for the channel, and dielectric-dependent PBE0 edges for the vibrating glass. The channel is two mirrored halves, whose backs are capped with hydrogen and face each other across a gap.", "check_against_measurements": {"summary": "Barriers for holes were compared with 18 photoemission values from three groups, mostly of simple oxides on GaN. A change of insulator within one group's values was 0.63 eV off, against 1.03 eV for predicting no change, but among the metal oxides alone it was hardly better than predicting no change. Barriers for electrons failed the same check (1.6 eV off, no better than no change), and oxynitrides, the interface's own dipole and the other properties are unchecked.", "properties": {"barrier for holes": {"bar": "missed, with an error in a change of 0.63 eV, where 0.5 was allowed and predicting no change gives 1.03", "least_change_taken_as_resolved": "0.65 eV"}}, "failed": {"barrier for electrons": "an error in a change of 1.63 eV, against a bar of 0.50 and 1.60 for predicting no change"}}, "known_limit": "Against 12 measured cases on GaN and SiC, ten of this method's conduction edges were within about 0.8 eV, as often high as low. MgO's was about 3 eV too low, and that of an oxide of Al and Ti 1.5 eV too high. So a change in the barrier for electrons between insulators was no better than predicting none.", "caveats": ["By our own rule, a cell is partly crystallised if its cations' strongest Bragg peak is over half a perfect crystal's. Glassy ones have 0.15 to 0.4 of it, and some lie between.", "The hybrid's gaps of these glasses can miss those of real films by about 2 eV either way. Silica's is 9.9 eV against a measured 8.9 (Afanas'ev and Stesmans, 2000), and MgO's barriers on GaN are 2.3 eV for holes and 0.1 for electrons, against a measured 1.2 and 2.8 (Supardan and colleagues, 2019)."], "against_photoemission": "This very pair wasn't compared. In the check's Al₂O₃ on GaN, the insulator's conduction edge over the channel's valence edge is 0.13 eV above the median of 3 series of measurements (whose values span 0.8 eV), and the barrier for holes is within 0.1 eV of the median of 2 series of measurements (whose values span 0.8 eV). Nitrogen moves the valence edge, and this design may miss by another amount.", "quench_ps": 13.8, "partly_crystallised": false, "strongest_bragg_peak_of_the_cations": 0.146, "barriers_ev": {"electrons": 2.464, "holes": -0.631}, "r2scan_gap_at_one_k_point_ev": 0.342, "largest_force_left_ev_angstrom": 0.066, "structure_from_learned_potential": {"lattice_angstrom": [[9.567, 5.524, 0.0], [-9.567, 5.524, 0.0], [0.0, 0.0, 45.822]], "sites_fractional": [["Ga", 0.0031, 0.5006, 0.6167], ["Ga", 0.1671, 0.8386, 0.611], ["Ga", 0.0007, 0.0034, 0.6129], ["Ga", 0.1745, 0.3367, 0.6089], ["Ga", 0.3343, 0.6761, 0.6124], ["Ga", 0.3354, 0.1662, 0.6131], ["Ga", 0.4962, 0.4969, 0.6097], ["Ga", 0.6678, 0.8317, 0.6133], ["Ga", 0.511, 0.0087, 0.6151], ["Ga", 0.6669, 0.3375, 0.6106], ["Ga", 0.8286, 0.664, 0.6126], ["Ga", 0.8384, 0.1705, 0.6086], ["N", 0.1638, 0.6678, 0.5994], ["N", 0.34, 0.0015, 0.5991], ["N", 0.1694, 0.1654, 0.5973], ["N", 0.3354, 0.5094, 0.5979], ["N", 0.5043, 0.8394, 0.5994], ["N", 0.4981, 0.332, 0.5972], ["N", 0.6647, 0.665, 0.5978], ["N", 0.8328, 0.9985, 0.598], ["N", 0.6707, 0.1719, 0.5979], ["N", 0.8388, 0.5021, 0.5994], ["N", 0.9961, 0.8335, 0.5992], ["N", 0.007, 0.3408, 0.5983], ["Ga", 0.1656, 0.6659, 0.5562], ["Ga", 0.3351, 0.0006, 0.5561], ["Ga", 0.167, 0.1655, 0.5552], ["Ga", 0.3339, 0.502, 0.555], ["Ga", 0.501, 0.8348, 0.5563], ["Ga", 0.4993, 0.3325, 0.5549], ["Ga", 0.6669, 0.667, 0.5553], ["Ga", 0.8333, 0.9988, 0.5554], ["Ga", 0.6661, 0.1665, 0.5552], ["Ga", 0.8351, 0.5006, 0.5561], ["Ga", 0.9991, 0.8333, 0.5559], ["Ga", 0.0011, 0.3357, 0.5554], ["N", 0.0, 0.5, 0.5417], ["N", 0.1667, 0.8333, 0.5417], ["N", 0.0, 0.0, 0.5417], ["N", 0.1667, 0.3333, 0.5417], ["N", 0.3333, 0.6667, 0.5417], ["N", 0.3333, 0.1667, 0.5417], ["N", 0.5, 0.5, 0.5417], ["N", 0.6667, 0.8333, 0.5417], ["N", 0.5, 0.0, 0.5417], ["N", 0.6667, 0.3333, 0.5417], ["N", 0.8333, 0.6667, 0.5417], ["N", 0.8333, 0.1667, 0.5417], ["Ga", 0.0, 0.5, 0.499], ["Ga", 0.1667, 0.8333, 0.499], ["Ga", 0.0, 0.0, 0.499], ["Ga", 0.1667, 0.3333, 0.499], ["Ga", 0.3333, 0.6667, 0.499], ["Ga", 0.3333, 0.1667, 0.499], ["Ga", 0.5, 0.5, 0.499], ["Ga", 0.6667, 0.8333, 0.499], ["Ga", 0.5, 0.0, 0.499], ["Ga", 0.6667, 0.3333, 0.499], ["Ga", 0.8333, 0.6667, 0.499], ["Ga", 0.8333, 0.1667, 0.499], ["N", 0.1667, 0.6667, 0.485], ["N", 0.3333, 1.0, 0.485], ["N", 0.1667, 0.1667, 0.485], ["N", 0.3333, 0.5, 0.485], ["N", 0.5, 0.8333, 0.485], ["N", 0.5, 0.3333, 0.485], ["N", 0.6667, 0.6667, 0.485], ["N", 0.8333, 1.0, 0.485], ["N", 0.6667, 0.1667, 0.485], ["N", 0.8333, 0.5, 0.485], ["N", 0.0, 0.8333, 0.485], ["N", 1.0, 0.3333, 0.485], ["Ga", 0.1667, 0.6667, 0.4423], ["Ga", 0.3333, 1.0, 0.4423], ["Ga", 0.1667, 0.1667, 0.4423], ["Ga", 0.3333, 0.5, 0.4423], ["Ga", 0.5, 0.8333, 0.4423], ["Ga", 0.5, 0.3333, 0.4423], ["Ga", 0.6667, 0.6667, 0.4423], ["Ga", 0.8333, 1.0, 0.4423], ["Ga", 0.6667, 0.1667, 0.4423], ["Ga", 0.8333, 0.5, 0.4423], ["Ga", 0.0, 0.8333, 0.4423], ["Ga", 1.0, 0.3333, 0.4423], ["N", 0.0, 0.5, 0.4283], ["N", 0.1667, 0.8333, 0.4283], ["N", 0.0, 0.0, 0.4283], ["N", 0.1667, 0.3333, 0.4283], ["N", 0.3333, 0.6667, 0.4283], ["N", 0.3333, 0.1667, 0.4283], ["N", 0.5, 0.5, 0.4283], ["N", 0.6667, 0.8333, 0.4283], ["N", 0.5, 0.0, 0.4283], ["N", 0.6667, 0.3333, 0.4283], ["N", 0.8333, 0.6667, 0.4283], ["N", 0.8333, 0.1667, 0.4283], ["Ga", 0.0, 0.5, 0.3856], ["Ga", 0.1667, 0.8333, 0.3856], ["Ga", 0.0, 0.0, 0.3856], ["Ga", 0.1667, 0.3333, 0.3856], ["Ga", 0.3333, 0.6667, 0.3856], ["Ga", 0.3333, 0.1667, 0.3856], ["Ga", 0.5, 0.5, 0.3856], ["Ga", 0.6667, 0.8333, 0.3856], ["Ga", 0.5, 0.0, 0.3856], ["Ga", 0.6667, 0.3333, 0.3856], ["Ga", 0.8333, 0.6667, 0.3856], ["Ga", 0.8333, 0.1667, 0.3856], ["N", 0.1667, 0.6667, 0.3716], ["N", 0.3333, 1.0, 0.3716], ["N", 0.1667, 0.1667, 0.3716], ["N", 0.3333, 0.5, 0.3716], ["N", 0.5, 0.8333, 0.3716], ["N", 0.5, 0.3333, 0.3716], ["N", 0.6667, 0.6667, 0.3716], ["N", 0.8333, 1.0, 0.3716], ["N", 0.6667, 0.1667, 0.3716], ["N", 0.8333, 0.5, 0.3716], ["N", 0.0, 0.8333, 0.3716], ["N", 1.0, 0.3333, 0.3716], ["H", 0.3333, 1.0, 0.3494], ["H", 0.1667, 0.1667, 0.3494], ["H", 0.3333, 0.5, 0.3494], ["H", 0.5, 0.8333, 0.3494], ["H", 0.6667, 0.6667, 0.3494], ["H", 0.6667, 0.1667, 0.3494], ["H", 0.8333, 0.5, 0.3494], ["H", 0.0, 0.8333, 0.3494], ["H", 1.0, 0.3333, 0.3494], ["Ga", 0.0038, 0.4975, 0.9986], ["Ga", 0.1671, 0.8359, 0.0014], ["Ga", 0.0014, 0.9971, 0.9992], ["Ga", 0.1719, 0.3303, 0.0001], ["Ga", 0.3322, 0.6647, 0.9999], ["Ga", 0.341, 0.1644, 0.0009], ["Ga", 0.5014, 0.4996, 0.9967], ["Ga", 0.6674, 0.8266, 0.0006], ["Ga", 0.4987, 0.9926, 0.0026], ["Ga", 0.668, 0.3289, 0.0018], ["Ga", 0.8363, 0.6606, 0.9997], ["Ga", 0.8364, 0.1682, 0.9997], ["N", 0.1664, 0.665, 0.0133], ["N", 0.3382, 0.9995, 0.0158], ["N", 0.171, 0.1634, 0.013], ["N", 0.3352, 0.4995, 0.0131], ["N", 0.5003, 0.8269, 0.014], ["N", 0.5036, 0.3354, 0.0138], ["N", 0.6683, 0.6606, 0.0129], ["N", 0.8334, 0.999, 0.0134], ["N", 0.667, 0.1618, 0.0143], ["N", 0.8364, 0.4945, 0.0135], ["N", 0.9951, 0.83, 0.015], ["N", 0.005, 0.3322, 0.0131], ["Ga", 0.1666, 0.6663, 0.0564], ["Ga", 0.3338, 0.0002, 0.0577], ["Ga", 0.1669, 0.1658, 0.0565], ["Ga", 0.3342, 0.5001, 0.0563], ["Ga", 0.5001, 0.8321, 0.0571], ["Ga", 0.5004, 0.3344, 0.0566], ["Ga", 0.6668, 0.6653, 0.0562], ["Ga", 0.8336, 0.9999, 0.0563], ["Ga", 0.667, 0.1661, 0.0571], ["Ga", 0.8343, 0.5, 0.0566], ["Ga", 0.9989, 0.8331, 0.057], ["Ga", 0.0007, 0.3335, 0.0564], ["N", 0.0, 0.5, 0.0706], ["N", 0.1667, 0.8333, 0.0706], ["N", 0.0, 0.0, 0.0706], ["N", 0.1667, 0.3333, 0.0706], ["N", 0.3333, 0.6667, 0.0706], ["N", 0.3333, 0.1667, 0.0706], ["N", 0.5, 0.5, 0.0706], ["N", 0.6667, 0.8333, 0.0706], ["N", 0.5, 0.0, 0.0706], ["N", 0.6667, 0.3333, 0.0706], ["N", 0.8333, 0.6667, 0.0706], ["N", 0.8333, 0.1667, 0.0706], ["Ga", 0.0, 0.5, 0.1134], ["Ga", 0.1667, 0.8333, 0.1134], ["Ga", 0.0, 0.0, 0.1134], ["Ga", 0.1667, 0.3333, 0.1134], ["Ga", 0.3333, 0.6667, 0.1134], ["Ga", 0.3333, 0.1667, 0.1134], ["Ga", 0.5, 0.5, 0.1134], ["Ga", 0.6667, 0.8333, 0.1134], ["Ga", 0.5, 0.0, 0.1134], ["Ga", 0.6667, 0.3333, 0.1134], ["Ga", 0.8333, 0.6667, 0.1134], ["Ga", 0.8333, 0.1667, 0.1134], ["N", 0.1667, 0.6667, 0.1273], ["N", 0.3333, 1.0, 0.1273], ["N", 0.1667, 0.1667, 0.1273], ["N", 0.3333, 0.5, 0.1273], ["N", 0.5, 0.8333, 0.1273], ["N", 0.5, 0.3333, 0.1273], ["N", 0.6667, 0.6667, 0.1273], ["N", 0.8333, 1.0, 0.1273], ["N", 0.6667, 0.1667, 0.1273], ["N", 0.8333, 0.5, 0.1273], ["N", 0.0, 0.8333, 0.1273], ["N", 1.0, 0.3333, 0.1273], ["Ga", 0.1667, 0.6667, 0.17], ["Ga", 0.3333, 1.0, 0.17], ["Ga", 0.1667, 0.1667, 0.17], ["Ga", 0.3333, 0.5, 0.17], ["Ga", 0.5, 0.8333, 0.17], ["Ga", 0.5, 0.3333, 0.17], ["Ga", 0.6667, 0.6667, 0.17], ["Ga", 0.8333, 1.0, 0.17], ["Ga", 0.6667, 0.1667, 0.17], ["Ga", 0.8333, 0.5, 0.17], ["Ga", 0.0, 0.8333, 0.17], ["Ga", 1.0, 0.3333, 0.17], ["N", 0.0, 0.5, 0.184], ["N", 0.1667, 0.8333, 0.184], ["N", 0.0, 0.0, 0.184], ["N", 0.1667, 0.3333, 0.184], ["N", 0.3333, 0.6667, 0.184], ["N", 0.3333, 0.1667, 0.184], ["N", 0.5, 0.5, 0.184], ["N", 0.6667, 0.8333, 0.184], ["N", 0.5, 0.0, 0.184], ["N", 0.6667, 0.3333, 0.184], ["N", 0.8333, 0.6667, 0.184], ["N", 0.8333, 0.1667, 0.184], ["Ga", 0.0, 0.5, 0.2267], ["Ga", 0.1667, 0.8333, 0.2267], ["Ga", 0.0, 0.0, 0.2267], ["Ga", 0.1667, 0.3333, 0.2267], ["Ga", 0.3333, 0.6667, 0.2267], ["Ga", 0.3333, 0.1667, 0.2267], ["Ga", 0.5, 0.5, 0.2267], ["Ga", 0.6667, 0.8333, 0.2267], ["Ga", 0.5, 0.0, 0.2267], ["Ga", 0.6667, 0.3333, 0.2267], ["Ga", 0.8333, 0.6667, 0.2267], ["Ga", 0.8333, 0.1667, 0.2267], ["N", 0.1667, 0.6667, 0.2407], ["N", 0.3333, 1.0, 0.2407], ["N", 0.1667, 0.1667, 0.2407], ["N", 0.3333, 0.5, 0.2407], ["N", 0.5, 0.8333, 0.2407], ["N", 0.5, 0.3333, 0.2407], ["N", 0.6667, 0.6667, 0.2407], ["N", 0.8333, 1.0, 0.2407], ["N", 0.6667, 0.1667, 0.2407], ["N", 0.8333, 0.5, 0.2407], ["N", 0.0, 0.8333, 0.2407], ["N", 1.0, 0.3333, 0.2407], ["H", 0.3333, 1.0, 0.2629], ["H", 0.1667, 0.1667, 0.2629], ["H", 0.3333, 0.5, 0.2629], ["H", 0.5, 0.8333, 0.2629], ["H", 0.6667, 0.6667, 0.2629], ["H", 0.6667, 0.1667, 0.2629], ["H", 0.8333, 0.5, 0.2629], ["H", 0.0, 0.8333, 0.2629], ["H", 1.0, 0.3333, 0.2629], ["N", 0.7523, 0.0795, 0.758], ["Al", 0.4593, 0.0619, 0.786], ["Al", 0.2895, 0.0138, 0.9411], ["O", 0.3859, 0.1776, 0.9598], ["Al", 0.3353, 0.5012, 0.9431], ["Al", 0.6457, 0.7758, 0.9215], ["Al", 0.656, 0.4615, 0.775], ["N", 0.0919, 0.7721, 0.7569], ["N", 0.9218, 0.8585, 0.78], ["N", 0.6699, 0.8923, 0.8024], ["N", 0.8233, 0.1688, 0.9572], ["N", 0.3508, 0.8922, 0.8065], ["Al", 0.7155, 0.758, 0.7807], ["O", 0.5206, 0.2385, 0.7066], ["N", 0.445, 0.1927, 0.8095], ["O", 0.0132, 0.4697, 0.7325], ["Al", 0.5036, 0.8459, 0.6691], ["Al", 0.2868, 0.5131, 0.7768], ["Al", 0.9404, 0.5757, 0.9327], ["O", 0.214, 0.6069, 0.7958], ["O", 0.033, 0.025, 0.8731], ["Al", 0.6287, 0.9685, 0.887], ["Al", 0.0807, 0.2988, 0.8152], ["Al", 0.5334, 0.7254, 0.7255], ["O", 0.0008, 0.5643, 0.8421], ["N", 0.6537, 0.8044, 0.6552], ["Al", 0.6187, 0.624, 0.6667], ["Al", 0.4534, 0.4637, 0.73], ["Al", 0.1691, 0.5714, 0.8407], ["Al", 0.4825, 0.8398, 0.8258], ["N", 0.8994, 0.8468, 0.7061], ["N", 0.0059, 0.5255, 0.6606], ["N", 0.2686, 0.2787, 0.873], ["O", 0.4133, 0.5894, 0.7485], ["N", 0.1742, 0.9278, 0.8598], ["O", 0.5807, 0.3566, 0.909], ["Al", 0.7007, 0.3469, 0.7201], ["O", 0.6801, 0.835, 0.9597], ["N", 0.8267, 0.5448, 0.7094], ["Al", 0.7354, 0.1291, 0.6754], ["O", 0.7356, 0.4759, 0.8098], ["N", 0.3121, 0.314, 0.7091], ["Al", 0.4515, 0.53, 0.8268], ["Al", 0.8148, 0.4895, 0.67], ["N", 0.1683, 0.8747, 0.9631], ["O", 0.0145, 0.72, 0.8037], ["O", 0.1628, 0.7365, 0.7061], ["N", 0.0036, 0.7469, 0.9102], ["N", 0.8987, 0.8123, 0.8463], ["Al", 0.8241, 0.0025, 0.9473], ["Al", 0.8807, 0.6263, 0.8315], ["O", 0.1897, 0.3202, 0.6493], ["O", 0.4763, 0.8157, 0.7056], ["Al", 0.834, 0.9058, 0.6754], ["Al", 0.5231, 0.3456, 0.9457], ["Al", 0.5785, 0.2146, 0.8863], ["O", 0.6898, 0.8201, 0.7447], ["Al", 0.1677, 0.7041, 0.6685], ["Al", 0.1389, 0.2561, 0.7253], ["O", 0.5012, 0.9853, 0.9602], ["B", 0.0389, 0.4007, 0.7572], ["O", 0.7759, 0.6211, 0.6528], ["Al", 0.3527, 0.2742, 0.7894], ["O", 0.1874, 0.3332, 0.9579], ["Al", 0.9117, 0.0791, 0.8856], ["Al", 0.5144, 0.1855, 0.6694], ["Al", 0.1855, 0.7505, 0.7913], ["N", 0.7982, 0.5514, 0.8689], ["Al", 0.2228, 0.0998, 0.8808], ["N", 0.0859, 0.3867, 0.8506], ["N", 0.4992, 0.7952, 0.9075], ["N", 0.7843, 0.2899, 0.6939], ["O", 0.3415, 0.6641, 0.9578], ["Al", 0.77, 0.674, 0.7211], ["B", 0.034, 0.9155, 0.8564], ["O", 0.159, 0.3908, 0.7501], ["O", 0.743, 0.6245, 0.7581], ["O", 0.6556, 0.3061, 0.9601], ["B", 0.6902, 0.0162, 0.7852], ["O", 0.2046, 0.0864, 0.9196], ["N", 0.4791, 0.3586, 0.7577], ["Al", 0.6511, 0.1475, 0.9475], ["N", 0.9996, 0.1119, 0.8091], ["O", 0.6565, 0.3414, 0.6513], ["O", 0.8716, 0.1817, 0.6486], ["N", 0.9745, 0.3503, 0.7837], ["O", 0.6847, 0.6625, 0.9015], ["N", 0.292, 0.3954, 0.8041], ["O", 0.4735, 0.4777, 0.6508], ["Al", 0.2234, 0.8953, 0.7304], ["B", 0.0253, 0.9688, 0.7175], ["Al", 0.6009, 0.3368, 0.8314], ["O", 0.3787, 0.033, 0.7487], ["N", 0.9866, 0.0004, 0.9569], ["N", 0.0085, 0.0198, 0.6554], ["Al", 0.6826, 0.1188, 0.8393], ["O", 0.9065, 0.4271, 0.908], ["O", 0.2232, 0.1473, 0.7657], ["N", 0.5106, 0.4257, 0.8513], ["N", 0.1719, 0.005, 0.7096], ["N", 0.3399, 0.163, 0.6554], ["O", 0.3307, 0.7237, 0.6529], ["N", 0.7069, 0.2822, 0.8558], ["Al", 0.879, 0.4366, 0.868], ["Al", 0.369, 0.6677, 0.8824], ["Al", 0.3357, 0.3252, 0.669], ["Al", 0.0388, 0.0499, 0.7757], ["O", 0.6252, 0.1164, 0.9097], ["Al", 0.1682, 0.0025, 0.6691], ["N", 0.5122, 0.9751, 0.8553], ["N", 0.5522, 0.0349, 0.6581], ["B", 0.9974, 0.7882, 0.7794], ["O", 0.1601, 0.8489, 0.6523], ["B", 0.3957, 0.2973, 0.864], ["Al", 0.8584, 0.7225, 0.8843], ["N", 0.0294, 0.2349, 0.9099], ["N", 0.4129, 0.1702, 0.8692], ["Al", 0.8099, 0.9963, 0.7328], ["Al", 0.6272, 0.4971, 0.8835], ["O", 0.3159, 0.9026, 0.9155], ["N", 0.7875, 0.0506, 0.8565], ["O", 0.2175, 0.6833, 0.8759], ["N", 0.647, 0.1131, 0.7997], ["Al", 0.3675, 0.0188, 0.8413], ["Al", 0.9526, 0.3248, 0.9331], ["Al", 0.3639, 0.1891, 0.7332], ["N", 0.0044, 0.0717, 0.7345], ["Al", 0.1668, 0.3571, 0.8824], ["Al", 0.0046, 0.6291, 0.7282], ["Al", 0.8436, 0.9692, 0.8266], ["O", 0.7825, 0.0177, 0.6945], ["O", 0.7204, 0.3474, 0.758], ["Al", 0.4052, 0.8292, 0.9366], ["O", 0.0459, 0.2865, 0.6961], ["O", 0.5881, 0.6074, 0.8006], ["N", 0.4872, 0.486, 0.955], ["Al", 0.9712, 0.3945, 0.6948], ["N", 0.5877, 0.6061, 0.7058], ["O", 0.8743, 0.6606, 0.9591], ["O", 0.2927, 0.5082, 0.9051], ["Al", 0.1145, 0.1676, 0.9366], ["Al", 0.1734, 0.8068, 0.889], ["N", 0.399, 0.6553, 0.843], ["Al", 0.0065, 0.8381, 0.9461], ["O", 0.0004, 0.4827, 0.9569], ["Al", 0.0257, 0.1936, 0.6633], ["Al", 0.7871, 0.2466, 0.7749], ["N", 0.7777, 0.9528, 0.9097]]}, "structure_after_r2scan": {"lattice_angstrom": [[9.567, 5.524, 0.0], [-9.567, 5.524, 0.0], [0.0, 0.0, 45.822]], "sites_fractional": [["Ga", 0.0012, 0.5001, 0.6172], ["Ga", 0.1658, 0.8379, 0.6115], ["Ga", 0.9988, 0.003, 0.6133], ["Ga", 0.1724, 0.3357, 0.6093], ["Ga", 0.3322, 0.675, 0.6128], ["Ga", 0.3331, 0.1652, 0.6134], ["Ga", 0.4946, 0.4958, 0.6101], ["Ga", 0.6656, 0.8299, 0.6135], ["Ga", 0.509, 0.0077, 0.6154], ["Ga", 0.6645, 0.3363, 0.6108], ["Ga", 0.8266, 0.6623, 0.613], ["Ga", 0.8362, 0.1695, 0.6089], ["N", 0.1623, 0.6673, 0.5994], ["N", 0.3382, 0.0007, 0.5991], ["N", 0.1676, 0.1648, 0.5973], ["N", 0.3338, 0.5085, 0.598], ["N", 0.5022, 0.8382, 0.5994], ["N", 0.4961, 0.3312, 0.5971], ["N", 0.6631, 0.6636, 0.5978], ["N", 0.831, 0.9977, 0.598], ["N", 0.669, 0.171, 0.5979], ["N", 0.8369, 0.5009, 0.5994], ["N", 0.9946, 0.8326, 0.5994], ["N", 0.0053, 0.34, 0.5983], ["Ga", 0.1653, 0.6659, 0.5564], ["Ga", 0.335, 0.0006, 0.5563], ["Ga", 0.1669, 0.1655, 0.5554], ["Ga", 0.3337, 0.502, 0.5553], ["Ga", 0.5007, 0.8347, 0.5565], ["Ga", 0.499, 0.3324, 0.5551], ["Ga", 0.6667, 0.6668, 0.5555], ["Ga", 0.8331, 0.9987, 0.5557], ["Ga", 0.6658, 0.1665, 0.5555], ["Ga", 0.8349, 0.5005, 0.5564], ["Ga", 0.9987, 0.8332, 0.5562], ["Ga", 0.0011, 0.3357, 0.5557], ["N", 0.0, 0.5, 0.5417], ["N", 0.1667, 0.8333, 0.5417], ["N", 0.0, 0.0, 0.5417], ["N", 0.1667, 0.3333, 0.5417], ["N", 0.3333, 0.6667, 0.5417], ["N", 0.3333, 0.1667, 0.5417], ["N", 0.5, 0.5, 0.5417], ["N", 0.6667, 0.8333, 0.5417], ["N", 0.5, 0.0, 0.5417], ["N", 0.6667, 0.3333, 0.5417], ["N", 0.8333, 0.6667, 0.5417], ["N", 0.8333, 0.1667, 0.5417], ["Ga", 0.0, 0.5, 0.499], ["Ga", 0.1667, 0.8333, 0.499], ["Ga", 0.0, 0.0, 0.499], ["Ga", 0.1667, 0.3333, 0.499], ["Ga", 0.3333, 0.6667, 0.499], ["Ga", 0.3333, 0.1667, 0.499], ["Ga", 0.5, 0.5, 0.499], ["Ga", 0.6667, 0.8333, 0.499], ["Ga", 0.5, 0.0, 0.499], ["Ga", 0.6667, 0.3333, 0.499], ["Ga", 0.8333, 0.6667, 0.499], ["Ga", 0.8333, 0.1667, 0.499], ["N", 0.1667, 0.6667, 0.485], ["N", 0.3333, 1.0, 0.485], ["N", 0.1667, 0.1667, 0.485], ["N", 0.3333, 0.5, 0.485], ["N", 0.5, 0.8333, 0.485], ["N", 0.5, 0.3333, 0.485], ["N", 0.6667, 0.6667, 0.485], ["N", 0.8333, 1.0, 0.485], ["N", 0.6667, 0.1667, 0.485], ["N", 0.8333, 0.5, 0.485], ["N", 0.0, 0.8333, 0.485], ["N", 1.0, 0.3333, 0.485], ["Ga", 0.1667, 0.6667, 0.4423], ["Ga", 0.3333, 1.0, 0.4423], ["Ga", 0.1667, 0.1667, 0.4423], ["Ga", 0.3333, 0.5, 0.4423], ["Ga", 0.5, 0.8333, 0.4423], ["Ga", 0.5, 0.3333, 0.4423], ["Ga", 0.6667, 0.6667, 0.4423], ["Ga", 0.8333, 1.0, 0.4423], ["Ga", 0.6667, 0.1667, 0.4423], ["Ga", 0.8333, 0.5, 0.4423], ["Ga", 0.0, 0.8333, 0.4423], ["Ga", 1.0, 0.3333, 0.4423], ["N", 0.0, 0.5, 0.4283], ["N", 0.1667, 0.8333, 0.4283], ["N", 0.0, 0.0, 0.4283], ["N", 0.1667, 0.3333, 0.4283], ["N", 0.3333, 0.6667, 0.4283], ["N", 0.3333, 0.1667, 0.4283], ["N", 0.5, 0.5, 0.4283], ["N", 0.6667, 0.8333, 0.4283], ["N", 0.5, 0.0, 0.4283], ["N", 0.6667, 0.3333, 0.4283], ["N", 0.8333, 0.6667, 0.4283], ["N", 0.8333, 0.1667, 0.4283], ["Ga", 0.0, 0.5, 0.3856], ["Ga", 0.1667, 0.8333, 0.3856], ["Ga", 0.0, 0.0, 0.3856], ["Ga", 0.1667, 0.3333, 0.3856], ["Ga", 0.3333, 0.6667, 0.3856], ["Ga", 0.3333, 0.1667, 0.3856], ["Ga", 0.5, 0.5, 0.3856], ["Ga", 0.6667, 0.8333, 0.3856], ["Ga", 0.5, 0.0, 0.3856], ["Ga", 0.6667, 0.3333, 0.3856], ["Ga", 0.8333, 0.6667, 0.3856], ["Ga", 0.8333, 0.1667, 0.3856], ["N", 0.1667, 0.6667, 0.3716], ["N", 0.3333, 1.0, 0.3716], ["N", 0.1667, 0.1667, 0.3716], ["N", 0.3333, 0.5, 0.3716], ["N", 0.5, 0.8333, 0.3716], ["N", 0.5, 0.3333, 0.3716], ["N", 0.6667, 0.6667, 0.3716], ["N", 0.8333, 1.0, 0.3716], ["N", 0.6667, 0.1667, 0.3716], ["N", 0.8333, 0.5, 0.3716], ["N", 0.0, 0.8333, 0.3716], ["N", 1.0, 0.3333, 0.3716], ["H", 0.3333, 1.0, 0.3494], ["H", 0.1667, 0.1667, 0.3494], ["H", 0.3333, 0.5, 0.3494], ["H", 0.5, 0.8333, 0.3494], ["H", 0.6667, 0.6667, 0.3494], ["H", 0.6667, 0.1667, 0.3494], ["H", 0.8333, 0.5, 0.3494], ["H", 0.0, 0.8333, 0.3494], ["H", 1.0, 0.3333, 0.3494], ["Ga", 0.0022, 0.4993, 0.9982], ["Ga", 0.1649, 0.8382, 0.0012], ["Ga", 0.9995, 0.9987, 0.999], ["Ga", 0.1704, 0.3316, 0.9999], ["Ga", 0.3311, 0.6665, 0.9998], ["Ga", 0.3394, 0.1649, 0.0003], ["Ga", 0.4988, 0.5006, 0.9967], ["Ga", 0.6663, 0.8285, 0.0002], ["Ga", 0.4975, 0.9939, 0.0024], ["Ga", 0.6665, 0.3307, 0.0017], ["Ga", 0.8353, 0.6623, 0.9997], ["Ga", 0.8344, 0.17, 0.9995], ["N", 0.165, 0.6668, 0.0132], ["N", 0.3376, 0.0012, 0.0157], ["N", 0.1703, 0.1649, 0.013], ["N", 0.3333, 0.5009, 0.0134], ["N", 0.4996, 0.8284, 0.0142], ["N", 0.5017, 0.336, 0.0139], ["N", 0.6671, 0.6623, 0.0129], ["N", 0.8319, 0.0009, 0.0136], ["N", 0.6655, 0.1635, 0.0145], ["N", 0.8354, 0.496, 0.0136], ["N", 0.9931, 0.8315, 0.0153], ["N", 0.0039, 0.334, 0.0131], ["Ga", 0.1663, 0.6664, 0.0561], ["Ga", 0.3338, 0.0005, 0.0574], ["Ga", 0.167, 0.166, 0.0562], ["Ga", 0.3339, 0.5002, 0.0561], ["Ga", 0.5, 0.8323, 0.0569], ["Ga", 0.5, 0.3343, 0.0563], ["Ga", 0.6667, 0.6655, 0.0559], ["Ga", 0.8333, 0.0002, 0.0561], ["Ga", 0.6667, 0.1662, 0.057], ["Ga", 0.8342, 0.5001, 0.0564], ["Ga", 0.9985, 0.8333, 0.0569], ["Ga", 0.0007, 0.3338, 0.0561], ["N", 0.0, 0.5, 0.0706], ["N", 0.1667, 0.8333, 0.0706], ["N", 0.0, 0.0, 0.0706], ["N", 0.1667, 0.3333, 0.0706], ["N", 0.3333, 0.6667, 0.0706], ["N", 0.3333, 0.1667, 0.0706], ["N", 0.5, 0.5, 0.0706], ["N", 0.6667, 0.8333, 0.0706], ["N", 0.5, 0.0, 0.0706], ["N", 0.6667, 0.3333, 0.0706], ["N", 0.8333, 0.6667, 0.0706], ["N", 0.8333, 0.1667, 0.0706], ["Ga", 0.0, 0.5, 0.1134], ["Ga", 0.1667, 0.8333, 0.1134], ["Ga", 0.0, 0.0, 0.1134], ["Ga", 0.1667, 0.3333, 0.1134], ["Ga", 0.3333, 0.6667, 0.1134], ["Ga", 0.3333, 0.1667, 0.1134], ["Ga", 0.5, 0.5, 0.1134], ["Ga", 0.6667, 0.8333, 0.1134], ["Ga", 0.5, 0.0, 0.1134], ["Ga", 0.6667, 0.3333, 0.1134], ["Ga", 0.8333, 0.6667, 0.1134], ["Ga", 0.8333, 0.1667, 0.1134], ["N", 0.1667, 0.6667, 0.1273], ["N", 0.3333, 1.0, 0.1273], ["N", 0.1667, 0.1667, 0.1273], ["N", 0.3333, 0.5, 0.1273], ["N", 0.5, 0.8333, 0.1273], ["N", 0.5, 0.3333, 0.1273], ["N", 0.6667, 0.6667, 0.1273], ["N", 0.8333, 1.0, 0.1273], ["N", 0.6667, 0.1667, 0.1273], ["N", 0.8333, 0.5, 0.1273], ["N", 0.0, 0.8333, 0.1273], ["N", 1.0, 0.3333, 0.1273], ["Ga", 0.1667, 0.6667, 0.17], ["Ga", 0.3333, 1.0, 0.17], ["Ga", 0.1667, 0.1667, 0.17], ["Ga", 0.3333, 0.5, 0.17], ["Ga", 0.5, 0.8333, 0.17], ["Ga", 0.5, 0.3333, 0.17], ["Ga", 0.6667, 0.6667, 0.17], ["Ga", 0.8333, 1.0, 0.17], ["Ga", 0.6667, 0.1667, 0.17], ["Ga", 0.8333, 0.5, 0.17], ["Ga", 0.0, 0.8333, 0.17], ["Ga", 1.0, 0.3333, 0.17], ["N", 0.0, 0.5, 0.184], ["N", 0.1667, 0.8333, 0.184], ["N", 0.0, 0.0, 0.184], ["N", 0.1667, 0.3333, 0.184], ["N", 0.3333, 0.6667, 0.184], ["N", 0.3333, 0.1667, 0.184], ["N", 0.5, 0.5, 0.184], ["N", 0.6667, 0.8333, 0.184], ["N", 0.5, 0.0, 0.184], ["N", 0.6667, 0.3333, 0.184], ["N", 0.8333, 0.6667, 0.184], ["N", 0.8333, 0.1667, 0.184], ["Ga", 0.0, 0.5, 0.2267], ["Ga", 0.1667, 0.8333, 0.2267], ["Ga", 0.0, 0.0, 0.2267], ["Ga", 0.1667, 0.3333, 0.2267], ["Ga", 0.3333, 0.6667, 0.2267], ["Ga", 0.3333, 0.1667, 0.2267], ["Ga", 0.5, 0.5, 0.2267], ["Ga", 0.6667, 0.8333, 0.2267], ["Ga", 0.5, 0.0, 0.2267], ["Ga", 0.6667, 0.3333, 0.2267], ["Ga", 0.8333, 0.6667, 0.2267], ["Ga", 0.8333, 0.1667, 0.2267], ["N", 0.1667, 0.6667, 0.2407], ["N", 0.3333, 1.0, 0.2407], ["N", 0.1667, 0.1667, 0.2407], ["N", 0.3333, 0.5, 0.2407], ["N", 0.5, 0.8333, 0.2407], ["N", 0.5, 0.3333, 0.2407], ["N", 0.6667, 0.6667, 0.2407], ["N", 0.8333, 1.0, 0.2407], ["N", 0.6667, 0.1667, 0.2407], ["N", 0.8333, 0.5, 0.2407], ["N", 0.0, 0.8333, 0.2407], ["N", 1.0, 0.3333, 0.2407], ["H", 0.3333, 1.0, 0.2629], ["H", 0.1667, 0.1667, 0.2629], ["H", 0.3333, 0.5, 0.2629], ["H", 0.5, 0.8333, 0.2629], ["H", 0.6667, 0.6667, 0.2629], ["H", 0.6667, 0.1667, 0.2629], ["H", 0.8333, 0.5, 0.2629], ["H", 0.0, 0.8333, 0.2629], ["H", 1.0, 0.3333, 0.2629], ["N", 0.7458, 0.0792, 0.7579], ["Al", 0.4518, 0.0619, 0.7865], ["Al", 0.2845, 0.0161, 0.9406], ["O", 0.3849, 0.1788, 0.9595], ["Al", 0.3306, 0.5031, 0.9428], ["Al", 0.6416, 0.7795, 0.9211], ["Al", 0.6516, 0.4583, 0.7746], ["N", 0.0845, 0.772, 0.7568], ["N", 0.9148, 0.8594, 0.7792], ["N", 0.6618, 0.8932, 0.8025], ["N", 0.8187, 0.1714, 0.9574], ["N", 0.3425, 0.8926, 0.807], ["Al", 0.7083, 0.7582, 0.7811], ["O", 0.5159, 0.2359, 0.7066], ["N", 0.4359, 0.1918, 0.8104], ["O", 0.0065, 0.4688, 0.7328], ["Al", 0.5012, 0.8445, 0.6693], ["Al", 0.2823, 0.5136, 0.7772], ["Al", 0.9349, 0.5781, 0.9322], ["O", 0.2085, 0.6077, 0.7956], ["O", 0.028, 0.0303, 0.8732], ["Al", 0.623, 0.9702, 0.8863], ["Al", 0.0728, 0.2984, 0.8152], ["Al", 0.528, 0.7235, 0.7257], ["O", 0.9963, 0.5676, 0.842], ["N", 0.6498, 0.8021, 0.6552], ["Al", 0.6157, 0.6219, 0.6671], ["Al", 0.4482, 0.4619, 0.7304], ["Al", 0.1628, 0.5714, 0.8409], ["Al", 0.4726, 0.8396, 0.8259], ["N", 0.8964, 0.8459, 0.7059], ["N", 0.0032, 0.5254, 0.6606], ["N", 0.2659, 0.2842, 0.8757], ["O", 0.4078, 0.5877, 0.7485], ["N", 0.1673, 0.9312, 0.8601], ["O", 0.5797, 0.3601, 0.9091], ["Al", 0.6955, 0.3456, 0.7202], ["O", 0.6765, 0.8382, 0.9597], ["N", 0.8213, 0.5441, 0.7097], ["Al", 0.7326, 0.1297, 0.6756], ["O", 0.7275, 0.4773, 0.8099], ["N", 0.307, 0.3133, 0.7093], ["Al", 0.4436, 0.5307, 0.8271], ["Al", 0.8096, 0.4853, 0.6706], ["N", 0.1632, 0.8815, 0.9636], ["O", 0.0066, 0.7222, 0.8036], ["O", 0.1591, 0.7354, 0.7066], ["N", 0.9984, 0.7497, 0.9104], ["N", 0.8926, 0.8159, 0.8466], ["Al", 0.8195, 0.006, 0.9468], ["Al", 0.8749, 0.6291, 0.8315], ["O", 0.1864, 0.3187, 0.6495], ["O", 0.4709, 0.8139, 0.7056], ["Al", 0.8302, 0.9055, 0.6758], ["Al", 0.5202, 0.348, 0.9452], ["Al", 0.5724, 0.2153, 0.8862], ["O", 0.6846, 0.819, 0.7445], ["Al", 0.1647, 0.7033, 0.6691], ["Al", 0.1346, 0.2563, 0.726], ["O", 0.4988, 0.9859, 0.9606], ["B", 0.033, 0.4001, 0.7579], ["O", 0.7714, 0.6176, 0.6527], ["Al", 0.3463, 0.2741, 0.7896], ["O", 0.1842, 0.3346, 0.9582], ["Al", 0.9057, 0.0826, 0.8852], ["Al", 0.5101, 0.184, 0.6697], ["Al", 0.1775, 0.7498, 0.7916], ["N", 0.7944, 0.555, 0.869], ["Al", 0.2165, 0.1027, 0.8811], ["N", 0.0778, 0.3858, 0.8508], ["N", 0.4941, 0.7969, 0.9075], ["N", 0.7809, 0.293, 0.6932], ["O", 0.3381, 0.6661, 0.9582], ["Al", 0.7656, 0.675, 0.7218], ["B", 0.0278, 0.9208, 0.8563], ["O", 0.1533, 0.3907, 0.7505], ["O", 0.7352, 0.6225, 0.7584], ["O", 0.652, 0.3078, 0.9605], ["B", 0.682, 0.0161, 0.7852], ["O", 0.1952, 0.0847, 0.9201], ["N", 0.4738, 0.3561, 0.7577], ["Al", 0.6461, 0.1492, 0.9473], ["N", 0.9941, 0.1114, 0.8094], ["O", 0.6507, 0.3388, 0.6511], ["O", 0.8687, 0.1816, 0.6486], ["N", 0.9679, 0.3514, 0.7842], ["O", 0.681, 0.6647, 0.902], ["N", 0.2853, 0.3945, 0.8046], ["O", 0.4704, 0.4763, 0.6509], ["Al", 0.2182, 0.8946, 0.7308], ["B", 0.0203, 0.9693, 0.7177], ["Al", 0.5935, 0.3387, 0.8315], ["O", 0.3727, 0.0321, 0.749], ["N", 0.9808, 0.0036, 0.9572], ["N", 0.0054, 0.0197, 0.6556], ["Al", 0.6744, 0.1202, 0.8392], ["O", 0.9024, 0.4308, 0.9077], ["O", 0.2169, 0.1486, 0.7655], ["N", 0.5042, 0.4272, 0.852], ["N", 0.1687, 0.006, 0.71], ["N", 0.3357, 0.1614, 0.6555], ["O", 0.3276, 0.7224, 0.6529], ["N", 0.6997, 0.2841, 0.8557], ["Al", 0.8731, 0.4387, 0.8673], ["Al", 0.3612, 0.6696, 0.8826], ["Al", 0.3325, 0.3244, 0.6694], ["Al", 0.032, 0.0507, 0.7758], ["O", 0.6189, 0.1178, 0.9098], ["Al", 0.1635, 0.0008, 0.6697], ["N", 0.5046, 0.9765, 0.8555], ["N", 0.5492, 0.0335, 0.6581], ["B", 0.9897, 0.789, 0.7791], ["O", 0.1586, 0.8487, 0.6526], ["B", 0.3901, 0.3004, 0.8654], ["Al", 0.8538, 0.7256, 0.8841], ["N", 0.022, 0.2369, 0.9102], ["N", 0.4055, 0.1713, 0.8703], ["Al", 0.8038, 0.9959, 0.7332], ["Al", 0.6239, 0.5001, 0.8835], ["O", 0.3097, 0.9026, 0.916], ["N", 0.78, 0.0528, 0.8566], ["O", 0.2101, 0.6851, 0.8765], ["N", 0.6398, 0.1139, 0.7995], ["Al", 0.3612, 0.0232, 0.8414], ["Al", 0.9468, 0.328, 0.9326], ["Al", 0.3558, 0.1858, 0.7335], ["N", 0.9982, 0.0717, 0.7341], ["Al", 0.1602, 0.3596, 0.8825], ["Al", 0.9988, 0.6281, 0.7287], ["Al", 0.8353, 0.9713, 0.8265], ["O", 0.7778, 0.0171, 0.6944], ["O", 0.7168, 0.3473, 0.7579], ["Al", 0.4013, 0.8311, 0.9365], ["O", 0.0415, 0.2864, 0.6963], ["O", 0.5787, 0.6116, 0.8012], ["N", 0.4811, 0.4854, 0.9555], ["Al", 0.9683, 0.3949, 0.6953], ["N", 0.5827, 0.6045, 0.706], ["O", 0.8722, 0.6633, 0.9594], ["O", 0.2837, 0.5117, 0.9058], ["Al", 0.1087, 0.1701, 0.9362], ["Al", 0.1678, 0.8098, 0.8888], ["N", 0.3885, 0.6549, 0.8433], ["Al", 0.002, 0.8422, 0.9457], ["O", 0.9952, 0.4853, 0.9569], ["Al", 0.0224, 0.1937, 0.6638], ["Al", 0.7816, 0.2455, 0.775], ["N", 0.772, 0.9559, 0.9095]]}, "definitions": "The barrier for holes is the channel's valence edge less the insulator's, and that for electrons is the insulator's conduction edge less the channel's. By our own rule, the glass's valence edge passes over one filled level for every 20 anions, which in oxides usually puts it 0.2 to 0.7 eV under the highest, and with nitrogen can put it further. Its conduction edge passes over up to as many empty levels that are spread over fewer than ten atoms.", "run_times": ["r²SCAN and HSE06 on the channel's crystal (4 atoms): 11 s on 16 vCPUs (Intel Xeon).", "melt, quench and vibrations of the glass with PET-MAD, 6 runs (132 atoms): 3,416 to 4,299 s each on 4 vCPUs (AMD EPYC).", "r²SCAN relaxation of the glass in the DFT code, 6 runs (132 atoms): 157 to 301 s each on 16 vCPUs (AMD EPYC, Intel Xeon).", "levels of the glass in the DFT code, once with HSE06 and twice with dielectric-dependent PBE0, 6 runs (132 atoms): 135 to 300 s each on 16 vCPUs (AMD EPYC, Intel Xeon).", "melt and quench of the insulator on the channel with PET-MAD, 10 runs (316 atoms): 812 to 3,487 s each on 16 vCPUs (AMD EPYC, Intel Xeon).", "r²SCAN relaxation of the stack in the DFT code, 10 runs (406 atoms): 387 to 1,440 s each on 16 vCPUs (AMD EPYC, Intel Xeon)."]}